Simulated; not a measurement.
{"formula": "Co(BF4)F", "space_group": "C2/c", "property": "band gap and magnetic moments under pressure", "method": {"name": "r²SCAN+U (U = 2.3 eV on Co), from cells of slightly less and more volume with the shape and atoms relaxed, at 0 K", "program": "dft", "known_error": "In our tests of r²SCAN on nine mostly stiff crystals without moments, the gap's dE/d ln V was on average 1.0 eV from the measured one and its dE/dP 7 meV per GPa, though a soft crystal's error per GPa can be many times that, and those tests say nothing of a magnet's slopes."}, "notes": ["The remaining notes are on the crystal's structure and ground state.", "In our tests on five chlorides and bromides, the gap in r²SCAN with a U was up to 1.5 eV too narrow. We have tested no fluoride, whose gap may be several eV too narrow.", "r²SCAN+U can choose the wrong magnetic order, or give one to a crystal that really has none."], "caution": "Some of these results are doubtful; see the notes after them.", "structure": {"cell": {"a": 6.788, "b": 8.25, "c": 7.151, "beta": 116.93}, "sites": [["Co", "4a", 0, 0, 0], ["B", "4e", 0, 0.3279, 0.25], ["F", "4e", 0, 0.9159, 0.25], ["F", "8f", 0.0903, 0.2302, 0.1478], ["F", "8f", 0.1658, 0.4259, 0.3982]], "relaxed_in": "r²SCAN+U (U = 2.3 eV on Co)", "starting_structure": "a guess, made by putting other elements into another crystal's structure, and relaxing or resizing it with learned potentials"}, "values": {"gap_slope_with_pressure_meV_per_GPa": null, "gap_slope_with_log_volume_eV": null, "least_direct_gap_slope_with_log_volume_eV": null, "log_moment_slope_with_log_volume": 0.01, "hydrostatic_bulk_modulus_GPa": 23.7}, "ground_state": {"method": "r²SCAN+U", "program": "dft", "energy_above_hull_meV_per_atom": 0, "band_gap_eV": 3.73, "magnetic_order": "antiferromagnetic"}, "notes_on_the_results": {"notes": ["With 2% less and more volume (steps of 0.02 in ln V), and the shape and atoms relaxed, in the same magnetic order, the pressure changes by +0.48 and −0.47 GPa, which is a bulk modulus of 23.7 GPa. Each 1% of volume changes a by 0.24%, b by 0.48% and c by 0.30%, and the angles too.", "The r²SCAN+U gap changes by −13 meV when squeezed and by +23 meV when stretched. Those make no single slope. The squeezed side alone gives a dE/d ln V of 0.67 eV and the stretched side 1.13, and neither counts as a result.", "The least direct gap changes by −14 meV when squeezed and by +23 meV when stretched. Those make no single slope. The squeezed side alone gives a dE/d ln V of 0.70 eV and the stretched side 1.16, and neither counts as a result.", "The integral of the spin density's size, which is 0.42 μB per atom, changes by −0.03% when squeezed and by +0.02% when stretched, so d ln m/d ln V is 0.01."]}, "run_times": {"this_property": ["r²SCAN+U relaxation in a fixed cell, 9 runs (28 atoms, 120 k-points, spin-polarised): from 42 s (2 steps) to 89 s (4 steps) on 16 vCPUs (AMD EPYC), summing to 10 min.", "r²SCAN+U single point with band energies, 3 runs (28 atoms, 120 k-points, bands at 56 k-points, spin-polarised): 25 to 54 s each on 16 vCPUs (AMD EPYC), summing to 1.9 min.", "Together these used 3.2 vCPU-hours."]}}